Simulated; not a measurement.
{"formula": "BaPdPtO6", "space_group": "P312", "property": "phonon spectrum", "method": {"name": "harmonic phonons by finite displacements in r²SCAN", "program": "The DFT code for the forces and phonopy 4.13 for the dynamical matrices, with our own scripts for the force constants, their interpolation and the sums", "known_error": "In our tests of r²SCAN on magnetic insulators, mostly with a U, the highest optical frequency at Γ, without any longitudinal shift, was typically 1% from the measured one and at worst 35% (17 crystals), and the entropy, which lacks the spins' part, up to 22% too low (4). Those tests had phonopy's usual interpolation, and not this one, which hasn't been tested against measurement. It's least sure for the softest sound waves, which it can make too stiff or too soft, and so for the displacements, above all in layers, chains or molecules."}, "notes": ["The force constants are from frozen waves at 4 distinct wavevectors, on a superlattice that is at least 10 Å across. The softest waves were calculated again with more k-points.", "The sums over the modes are given whether or not the crystal survives to each temperature, and leave out anharmonicity, thermal expansion and the spins' part.", "An instability between the calculated wavevectors could be missed, as could a weak one to a uniform strain.", "The Debye temperature is that of a Debye spectrum with the same mean frequency, and can lie far from the usual one, which rests on the sound waves.", "The values leave out spin–orbit coupling.", "The remaining notes are on the crystal's structure and ground state.", "With spin–orbit coupling a gap in r²SCAN is usually too narrow, so it needn't be nearer the real one than the gap without.", "The magnetic orders were compared without spin–orbit coupling, which is strong on Pt, and can change which is lowest.", "r²SCAN can choose the wrong magnetic order, or give one to a crystal that really has none."], "caution": "Some of these results are doubtful; see the notes after them.", "values": {"has_imaginary_modes": false, "highest_frequency_cm-1": 657, "optical_frequencies_at_gamma_cm-1": [86, 86, 100, 196, 223, 226, 226, 281, 281, 289, 289, 292, 506, 506, 516, 516, 532, 559, 559, 567, 600, 600, 609, 653], "frequencies_at_zone_boundary_cm-1": {"L": [33, 65, 76, 96, 96, 116, 161, 200, 220, 228, 234, 262, 266, 327, 338, 494, 499, 523, 533, 554, 561, 570, 574, 587, 611, 613, 620], "M": [48, 56, 84, 89, 100, 108, 158, 200, 224, 226, 235, 266, 267, 327, 337, 493, 495, 523, 534, 543, 562, 568, 572, 582, 601, 621, 636], "A": [48, 48, 74, 74, 77, 118, 200, 221, 221, 231, 282, 282, 284, 292, 292, 515, 515, 520, 520, 533, 557, 557, 564, 592, 592, 621, 657]}, "dispersion_cm-1": {"(ζ, 0, 0)": {"ζ = 0": [0, 0, 0, 86, 86, 100, 196, 223, 226, 226, 281, 281, 289, 289, 292, 506, 506, 516, 516, 532, 559, 559, 567, 600, 600, 609, 653], "ζ = 1/4*": [19, 49, 77, 82, 100, 106, 159, 211, 221, 231, 257, 274, 275, 315, 318, 503, 504, 516, 522, 541, 558, 560, 574, 594, 603, 608, 646], "ζ = 1/2": [48, 56, 84, 89, 100, 108, 158, 200, 224, 226, 235, 266, 267, 327, 337, 493, 495, 523, 534, 543, 562, 568, 572, 582, 601, 621, 636]}, "(ζ, ζ, 0)": {"ζ = 0": [0, 0, 0, 86, 86, 100, 196, 223, 226, 226, 281, 281, 289, 289, 292, 506, 506, 516, 516, 532, 559, 559, 567, 600, 600, 609, 653], "ζ = 1/3*": [64, 65, 86, 95, 99, 108, 164, 180, 192, 246, 247, 258, 291, 306, 343, 481, 506, 524, 536, 554, 556, 562, 570, 581, 616, 621, 623], "ζ = 1/2": [48, 56, 84, 89, 100, 108, 158, 200, 224, 226, 235, 266, 267, 327, 337, 493, 495, 523, 534, 543, 562, 568, 572, 582, 601, 621, 636]}, "(0, 0, ζ)": {"ζ = 0": [0, 0, 0, 86, 86, 100, 196, 223, 226, 226, 281, 281, 289, 289, 292, 506, 506, 516, 516, 532, 559, 559, 567, 600, 600, 609, 653], "ζ = 1/4*": [31, 31, 55, 82, 82, 109, 198, 222, 224, 227, 281, 283, 288, 288, 291, 511, 512, 516, 518, 533, 557, 559, 565, 596, 597, 616, 654], "ζ = 1/2": [48, 48, 74, 74, 77, 118, 200, 221, 221, 231, 282, 282, 284, 292, 292, 515, 515, 520, 520, 533, 557, 557, 564, 592, 592, 621, 657]}}, "density_of_states": {"bin_width_cm-1": 40, "percent_of_modes": [1, 10, 10, 4, 3, 10, 8, 5, 4, 0, 0, 0, 9, 13, 11, 10, 1]}, "mean_frequency_cm-1": 350, "mean_frequency_by_element_cm-1": {"Ba": 86, "Pd": 257, "Pt": 193, "O": 436}, "debye_temperature_of_the_mean_frequency_K": 672, "widest_gap_cm-1": 136, "branch_groups": [{"branches": 15, "range_cm-1": [0, 345], "kinetic_energy_percent": {"O": 45, "Ba": 20, "Pt": 18, "Pd": 17}}, {"branches": 8, "range_cm-1": [481, 575], "kinetic_energy_percent": {"O": 93}}, {"branches": 4, "range_cm-1": [581, 657], "kinetic_energy_percent": {"O": 92}}], "zero_point_energy_meV_per_atom": 65.2, "vibrational_free_energy_meV_per_atom": {"50 K": 65, "100 K": 62, "200 K": 51, "298 K": 32, "600 K": -61, "1000 K": -239}, "vibrational_entropy_J_per_K_mol_atoms": {"50 K": 2.5, "100 K": 6.7, "200 K": 14.8, "298 K": 21.6, "600 K": 36.6, "1000 K": 48.7}, "isochoric_heat_capacity_J_per_K_mol_atoms": {"50 K": 4.1, "100 K": 8.4, "200 K": 15.1, "298 K": 19.0, "600 K": 23.1, "1000 K": 24.3}, "isochoric_specific_heat_at_298_K_J_per_g_K": 0.321, "mean_on_site_force_constant_N_per_m": {"Ba": 69, "Pd": 570, "Pt": 711, "O": 207}, "rms_displacement_along_one_axis_at_298_K_Å": {"Ba": 0.101, "Pd": 0.077, "Pt": 0.077, "O": 0.105}, "rms_displacement_along_one_axis_at_0_K_Å": {"Ba": 0.04, "Pd": 0.032, "Pt": 0.029, "O": 0.058}, "rms_displacement_by_axis_at_298_K_Å": {"Ba": {"c": 0.083, "perpendicular to c": 0.109}, "Pd": {"c": 0.089, "perpendicular to c": 0.071}, "Pt": {"c": 0.089, "perpendicular to c": 0.07}, "O": {"c": 0.113, "perpendicular to c": 0.101}}}, "structure": {"cell": {"a": 5.233, "c": 5.756}, "sites": [["Ba", "1a", 0, 0, 0], ["Pd", "1d", "1/3", "2/3", 0.5], ["Pt", "1f", "2/3", "1/3", 0.5], ["O", "6l", 0.3798, 0.0034, 0.6896]], "relaxed_in": "r²SCAN", "starting_structure": "a calculated one from the Alexandria database"}, "ground_state": {"method": "r²SCAN", "program": "dft", "energy_above_hull_meV_per_atom": 85, "magnetic_order": "antiferromagnetic"}, "notes_on_the_results": {"notes": ["For the interpolation, each force constant is shared among its pair's periodic images, with weights that fall as the seventh power of their distance, and the shares are then adjusted to meet Born and Huang's conditions of rotational invariance and zero stress. That leaves the modes at the superlattice's own wavevectors as they were calculated.", "With so small a gap the electrons are smeared by 0.15 eV, as a metal's are, which can put some of them across it.", "The band gap in r²SCAN is too small for Born charges, so the LO–TO splitting is left out near Γ, and the top of each band of modes may be too low. So may the highest frequency, and any gap between the bands may be too wide or not be real.", "The zone's boundary is listed only where a wave doubles the cell. The softest mode there has 34% of its kinetic energy on Ba, 29% on Pt, 21% on O and 15% on Pd, and moves the atoms mostly perpendicular to c. O moves furthest.", "The forces are those of its calculated antiferromagnetic order at 0 K.", "The dispersion's lines are in the reciprocal axes of the conventional cell, and run from Γ up to the wave that doubles the primitive cell. A point with * is interpolated, which is least sure for the lowest branches, and can make a real mode imaginary, or an imaginary one real. Without the LO–TO splitting, its longitudinal modes may be too low at ζ = 0, and any interpolated point is less sure.", "The remaining notes are on the crystal's structure and ground state.", "Without a U, the gap in r²SCAN of a compound with moments on an open d shell can be several times too narrow."]}, "run_times": {"this_property": ["r²SCAN single point, 62 runs (spin-polarised): from 26 s (18 atoms, 324 k-points) to 4.1 min (36 atoms, 384 k-points) on 16 vCPUs (AMD EPYC), summing to 1.8 h.", "phonopy, phonon spectrum and thermal properties from given force constants (9 atoms): 3 s on 4 vCPUs (AMD EPYC).", "phonopy, phonon spectrum and thermal properties from given force constants (9 atoms): 2 s on 1 vCPU (Intel Xeon).", "phonopy, phonon density of states from given force constants (9 atoms): 1 s on 1 vCPU (Intel Xeon).", "phonopy, phonon dispersion from given force constants (9 atoms): 1 s on 1 vCPU (Intel Xeon).", "Together these used 29 vCPU-hours."]}}